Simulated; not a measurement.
{"formula": "Na3InCr2O6", "space_group": "C2/m", "property": "effective masses", "method": {"name": "r²SCAN+U without spin–orbit coupling or phonons, as the bare bands' conductivity masses, averaged over each edge's carriers at 300 K", "program": "The DFT code and BoltzTraP2 26.3.1"}, "notes": ["A carrier's mass is the harmonic mean over directions.", "The distance to the next band is the least at one k-point, among the states within 0.1 eV of the edge.", "A density-of-states mass is that of one band with both spins which would hold as many carriers.", "Spin–orbit coupling on its heavy atoms can change the masses markedly.", "The moments are held in their order, which a real crystal may have lost at 300 K. Another order, even of nearly the same energy, can halve or double a heavy mass.", "These masses can depend strongly on the U, and with the same U two codes differed by a quarter in one of our tests. Real carriers in such a crystal may hop as small polarons, which are left out.", "Coordinates of k are in the reciprocal axes of the conventional cell.", "The remaining notes are on the crystal's structure and ground state.", "In our tests on oxides, the gap in r²SCAN with a U missed measured ones by 0.5 eV on average, and was about as often too wide as too narrow.", "r²SCAN+U can choose the wrong magnetic order, or give one to a crystal that really has none."], "caution": "Some of these results are doubtful; see the notes after them.", "structure": {"cell": {"a": 5.328, "b": 9.229, "c": 5.632, "beta": 108.43}, "sites": [["Na", "2a", 0, 0, 0], ["Na", "4g", 0, 0.3325, 0], ["In", "2d", 0, 0.5, 0.5], ["Cr", "4h", 0, 0.1668, 0.5], ["O", "4i", 0.2153, 0, 0.704], ["O", "8j", 0.2439, 0.3237, 0.7023]], "relaxed_in": "r²SCAN+U (U = 1 eV on Cr)", "starting_structure": "a calculated one from the Alexandria database"}, "values": {"electron_mass_mₑ": 2.3, "electron_masses_by_direction_mₑ": {"along b": 1.9, "at 3° from the normal to the ab plane": 2.2, "at 3° from a": 3.0}, "electron_density_of_states_mass_mₑ": 2.3, "effective_density_of_conduction_states_at_300_K_per_cm3": 8.5e+19, "conduction_bottom_at": "near k = (0.25, 1, 0.31)", "distance_to_the_next_conduction_band_of_its_spin_eV": 0.33, "distance_to_the_conduction_bottom_of_the_other_spin_eV": 0.3, "hole_mass_mₑ": 4.8, "hole_masses_by_direction_mₑ": {"at 2° from the normal to the ab plane": 12, "across that direction": 3.7}, "hole_density_of_states_mass_mₑ": 5.8, "effective_density_of_valence_states_at_300_K_per_cm3": 3.5e+20, "valence_top_at": "zone-boundary point k = (0, 1, 0)", "distance_to_the_next_valence_band_of_its_spin_eV": 0.0, "distance_to_the_valence_top_of_the_other_spin_eV": 1.13}, "ground_state": {"method": "r²SCAN+U", "program": "dft", "energy_above_hull_meV_per_atom": 32, "magnetic_order": "ferromagnetic", "kind_of_order_is_decided_in_this_method": false}, "notes_on_the_results": {"notes": ["HSE06 puts the conduction bottom at Γ, so the electrons' masses may differ from these.", "The remaining notes are on the crystal's structure and ground state.", "The magnetic order is undecided, since the lowest states are too close to rank with confidence.", "The gap depends on the order: in r²SCAN+U and on the same k-points, another state, with opposed spins and no net moment, has a gap that is 0.17 eV wider."], "on_the_method": {"known_error": "We have no test on magnets or on bands as narrow as its holes', whose masses depend strongly on the functional and the U, and whose real carriers often hop as small polarons."}}, "run_times": {"this_property": ["r²SCAN+U single point with band energies, 6 runs (12 atoms, 384 k-points, spin-polarised): from 18 s (bands at 1 k-point) to 43 s (bands at 320 k-points) on 16 vCPUs (Intel Xeon), summing to 2.8 min.", "BoltzTraP2, band interpolation and Boltzmann transport (12 atoms, 8 bands, 495 irreducible k-points): 13 s on 4 vCPUs (AMD EPYC).", "Together these used 46 vCPU-minutes."]}}